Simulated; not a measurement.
{"formula": "La2O3", "space_group": "P-3m1", "property": "elastic stiffness", "method": {"name": "r²SCAN, from the stresses under strains of about 1% with the atoms relaxed, at 0 K", "program": "dft", "known_error": "In our tests of r²SCAN on semiconductors and insulators without moments, the bulk modulus was typically 6% from the measured one (167 crystals), and the shear modulus 4%, mostly too high (57)."}, "notes": ["The constants are the independent ones, in Voigt's notation, with x along a and y in the plane of a and b.", "The first three moduli are a polycrystal's, as Hill's means of Reuss's and Voigt's bounds, and they give the sound speeds and the Debye temperature. The hydrostatic bulk modulus is a single crystal's, in the limit of zero pressure. The minimum conductivity is Cahill's estimate of what vibrations alone would carry in the same solid fully disordered, at high temperature, and isn't the crystal's.", "An elastically stable crystal can still have unstable vibrations.", "The remaining notes are on the crystal's structure and ground state.", "The gap in r²SCAN is typically 20 to 30% too narrow, by our tests."], "caution": "Some of these results are doubtful; see the notes after them.", "structure": {"cell": {"a": 3.935, "c": 6.126}, "sites": [["La", "2d", "1/3", "2/3", 0.2461], ["O", "1a", 0, 0, 0], ["O", "2d", "1/3", "2/3", 0.6461]], "relaxed_in": "r²SCAN", "starting_structure": "a calculated one from the Materials Project"}, "values": {"bulk_modulus_GPa": 122, "shear_modulus_GPa": 42.9, "young_modulus_GPa": 115, "poisson_ratio": 0.34, "elastically_stable": true, "elastic_constants_GPa": {"C11": 212, "C12": 127, "C13": 85.2, "C33": 134, "C44": 63.8, "C14": 31.2}, "density_g_per_cm3": 6.58, "hydrostatic_bulk_modulus_GPa": 116, "bulk_modulus_bounds_GPa": [116, 128], "shear_modulus_bounds_GPa": [34.2, 51.5], "universal_anisotropy_index": 2.6, "bulk_over_shear_modulus": 2.85, "young_moduli_along_x_y_z_GPa": [89.1, 89.1, 90.9], "linear_compressibilities_along_x_y_z_per_TPa": [1.57, 1.57, 5.48], "longitudinal_sound_speed_km_per_s": 5.22, "transverse_sound_speed_km_per_s": 2.55, "mean_sound_speed_km_per_s": 2.87, "debye_temperature_K": 336, "minimum_lattice_thermal_conductivity_W_per_m_K": 0.89}, "measured": ["The measured bulk modulus is 113 GPa (quoted by Ibáñez et al., arXiv:2005.12956, 2020).", "Another published value of the bulk modulus is 102 ± 5 GPa, fitted with a pressure derivative of 9.8, by high-pressure x-ray diffraction, on a powder (Irshad et al., Journal of Alloys and Compounds, 2020).", "Crystals usually soften as they warm, so a modulus that is measured at room temperature tends to lie below the true one at 0 K.", "Measured: Debye temperature 433 K.", "Measured: bulk modulus 113 GPa (A-type hexagonal).", "Measured: bulk modulus 113 GPa (powder, high-pressure equation of state).", "Measured: density 6.51 g/cm³ (approximate).", "Measured: density 6.51 g/cm³ (theoretical full density).", "Measured: density 6.57 g/cm³ (hexagonal, theoretical density)."], "ground_state": {"method": "r²SCAN", "program": "dft", "energy_above_hull_meV_per_atom": 0, "magnetic_order": "none"}, "notes_on_the_results": {"notes": ["The crystal is so anisotropic that its polycrystal's shear modulus, and what follows from that, is only a rough guide."]}, "run_times": {"this_property": ["r²SCAN relaxation in a fixed cell for the elastic constants, 4 runs (5 atoms, 288 k-points): from 27 s (4 steps) to 33 s (5 steps) on 4 vCPUs (AMD EPYC), summing to 2.0 min."]}}